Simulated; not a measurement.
{"material": "amorphous SiO₂/largely crystalline HfO₂ with an oxide layer of 75% Al and 25% Sr", "family": "dipole layers between amorphous silica and largely crystalline hafnia", "design": {"dopant": "Al", "codopant": "Sr", "share": 25}, "added_cations_1e14_per_cm2": {"Al": 5.44, "Sr": 1.81}, "method": "Learned potentials made this structure. NEP89 quenched the two films, and PET-MAD relaxed them, and then, with every mass set to 25 u, melted the middle of the stack at 5000 K, held it at 3200 K for 4.5 ps, cooled it to 1400 K in 9 ps and then to 100 K, and relaxed it. r²SCAN at 500 eV (PAW, Γ point, dipole correction) then relaxed it for up to 12 steps, towards 0.12 eV/Å. Atoms tagged 0 stayed where the potentials put them, and those tagged 2 moved as one body. The undoped stacks' and crystalline oxides' values were calculated beforehand in the DFT code, with the same PAW files. A threshold shift is the vacuum step of a blank, which is the same stack with a layer of HfO₂, less this stack's.", "check_against_measurements": "This method missed its check: for six elements, differences between mean shifts were 0.32 V off, where 0.25 was allowed and predicting no change gives 0.44. That supports a large change's direction, and not its size. The other quantities are unchecked. Measured with Al alone, in other stacks: +40 mV for each 10¹⁴/cm² (Suarez-Segovia et al., IEEE Electron Device Letters), and +0.12 V for 0.56 nm of its oxide (Zheng et al., IEEE Transactions on Electron Devices, 2022). Measured with Sr alone, in other stacks: the most negative of five caps of unknown dose (Kirsch et al., Applied Physics Letters, 2008), whose shifts were 0.25 to 0.6 V in size (Sivasubramani et al., VLSI Symposium 2007).", "limits": "There is no silicon channel, gate metal or fixed charge, and the layer was put at the interface by hand. The potentials have no explicit long-range electrostatics. PET-MAD's energies favour large dipoles more than r²SCAN's do, so it probably exaggerates differences between layers. The slab's free faces can set its gap. The melt's height is fixed by an assumed volume for each oxide, which the added thickness mostly repeats.", "note": "This is one small glass. Its step scatters from glass to glass by 0.6 to 1.2 V, depending on the layer, so only the mean of many is a prediction. A state's shares are as the DFT code divides it among the atoms, and another division would give other shares.", "zero_of_the_shifts": "The blank only adds HfO₂ to HfO₂, which should shift nothing, yet its vacuum step lies 0.26 ± 0.05 V from that of the stack with no layer, for an unknown cause. So the zero of these shifts is unsure by about that much, and those from the blank were mostly more negative than the measured ones. This layer's mean shift is negative from the blank and positive from the stack with no layer, so the calculation doesn't show which way it moves a threshold.", "threshold_shift_of_all_cells_V": {"mean": -0.218, "standard_error": 0.081, "cells": 128, "mean_from_the_stack_with_no_layer": 0.046}, "r2SCAN": {"vacuum_step_hafnia_less_silica_eV": -0.97, "slab_gap_eV": 4.191, "highest_filled_state_shares": {"O": 0.95, "Si": 0.0, "Hf": 0.05, "Al": 0.0, "Sr": 0.0}, "lowest_empty_state_shares": {"O": 0.41, "Si": 0.0, "Hf": 0.57, "Al": 0.02, "Sr": 0.01}, "threshold_shift_V": -0.452, "largest_force_left_eV_per_angstrom": 0.117, "dopants": {"Al": {"effective_coordination_number": 3.89, "oxygen_bond_angstrom": 1.761, "share_of_its_oxygens_on_Si": 0.53, "share_of_its_oxygens_on_Hf": 0.42}, "Sr": {"effective_coordination_number": 5.51, "oxygen_bond_angstrom": 2.554, "share_of_its_oxygens_on_Si": 0.33, "share_of_its_oxygens_on_Hf": 0.67}}, "Si_O_Si_bridges": 42, "oxygens_on_one_Si": 12, "O_O_bonds": 0}, "structure_from_the_learned_potentials": {"cell_angstrom": [10.5, 10.5, 29.0], "elements": "O O Si O O O O O O Si Si O Si Si Si O O O Si O O O Si O O O Si Si O O Si O O O Si O Si O O Si O O O O O Si O Si O Si Si O O Si Si Si O O O O O Si O O O O Si Si O O O O Hf Hf O Hf O O Hf O Hf O O Hf Hf O Hf O Hf O O O O O O Hf O O O O O Hf O Hf O O Hf Hf O O Hf O O O O O O O O O Hf O O O O Hf O O Hf Hf Hf O O Hf O Hf Hf O O O O O Hf O O Al O Al Al Al O O Sr O O O O Sr Al O Al O O", "tags": "1000010001111101010001000001111010010001110111011001110010010001001010101112121211112221212222111111221111212121222121221211221211112222222211221111111111111111111", "positions_angstrom": [[4.951, 4.392, 10.24], [2.27, 1.735, 8.552], [4.449, 5.534, 6.355], [8.019, 7.15, 5.362], [8.524, 3.012, 6.587], [9.921, 6.222, 10.742], [5.318, 6.712, 5.614], [0.569, 9.319, 8.802], [6.514, 10.289, 7.852], [3.198, 0.861, 9.599], [2.188, 8.409, 11.612], [5.86, 8.841, 9.979], [1.01, 1.832, 14.055], [0.99, 0.657, 11.332], [6.81, 8.898, 8.67], [8.389, 5.043, 13.014], [5.598, 1.404, 5.989], [8.336, 9.027, 9.281], [6.651, 0.181, 6.254], [6.735, 7.722, 7.56], [9.37, 0.597, 8.006], [0.481, 0.917, 12.83], [8.494, 4.187, 7.699], [1.124, 5.967, 8.478], [9.398, 8.479, 7.053], [2.342, 7.92, 7.331], [1.857, 1.486, 6.965], [10.25, 3.163, 10.164], [4.747, 0.758, 10.111], [1.939, 8.199, 13.202], [9.395, 6.28, 12.274], [7.057, 4.287, 8.4], [2.096, 2.862, 13.473], [2.818, 5.676, 6.261], [5.484, 4.293, 8.744], [8.204, 7.71, 16.928], [4.62, 2.615, 6.487], [8.17, 0.663, 5.818], [8.886, 5.684, 7.283], [5.026, 9.842, 10.964], [1.077, 9.535, 11.203], [5.892, 5.93, 12.134], [1.88, 10.378, 6.733], [3.712, 8.983, 11.46], [0.993, 4.246, 10.402], [0.92, 5.864, 10.098], [4.791, 5.529, 7.95], [1.219, 7.14, 14.181], [5.791, 10.44, 12.277], [1.972, 9.331, 7.966], [1.638, 6.504, 7.011], [0.146, 1.57, 10.28], [8.034, 2.937, 19.079], [5.276, 4.51, 11.804], [9.27, 1.555, 6.683], [6.573, 7.714, 5.94], [1.919, 6.988, 10.797], [0.367, 1.914, 6.406], [4.869, 4.063, 5.755], [2.336, 6.202, 14.778], [4.868, 2.918, 8.089], [9.285, 6.987, 6.401], [3.149, 9.836, 8.958], [9.148, 3.303, 11.295], [9.59, 3.572, 8.727], [6.321, 9.27, 5.468], [3.618, 3.167, 13.973], [9.541, 9.507, 8.309], [2.513, 1.135, 11.042], [3.066, 2.214, 6.168], [6.346, 3.24, 12.03], [0.346, 6.641, 6.01], [4.806, 5.009, 19.347], [8.603, 4.811, 19.524], [10.468, 1.059, 19.917], [3.201, 0.858, 22.101], [6.672, 0.586, 19.767], [8.45, 9.95, 21.622], [4.827, 0.974, 18.961], [6.699, 7.545, 23.635], [8.525, 1.647, 15.391], [4.039, 0.616, 17.116], [5.504, 4.943, 17.352], [6.816, 3.395, 17.412], [10.2, 6.106, 22.112], [3.196, 4.732, 23.586], [8.454, 3.441, 23.208], [6.755, 6.45, 14.96], [4.952, 8.693, 23.206], [2.756, 5.946, 17.513], [1.452, 7.222, 21.819], [4.949, 1.976, 21.815], [4.951, 7.224, 21.817], [3.198, 9.982, 23.569], [8.058, 5.122, 17.609], [8.476, 0.924, 18.837], [7.668, 1.763, 13.448], [3.204, 9.451, 19.101], [8.676, 10.154, 15.453], [1.234, 9.895, 17.275], [10.199, 7.544, 23.635], [3.201, 6.105, 22.112], [3.126, 1.269, 20.016], [1.494, 5.679, 19.209], [7.56, 3.413, 15.574], [2.858, 4.036, 19.423], [6.7, 6.108, 22.109], [1.604, 2.563, 19.769], [10.204, 2.291, 23.628], [10.131, 6.059, 20.006], [8.451, 8.696, 23.207], [1.709, 2.053, 17.79], [8.456, 4.7, 21.629], [1.455, 1.976, 21.81], [1.446, 9.948, 21.621], [6.736, 5.407, 20.005], [6.703, 9.988, 23.578], [5.298, 7.0, 18.736], [4.956, 9.949, 21.623], [10.205, 4.734, 23.586], [1.14, 9.576, 19.262], [3.201, 2.288, 23.635], [9.488, 9.666, 18.505], [0.187, 3.864, 18.931], [4.946, 4.698, 21.629], [4.95, 3.441, 23.21], [0.801, 4.446, 16.397], [6.701, 4.735, 23.58], [3.606, 7.768, 18.139], [6.416, 6.788, 16.901], [9.692, 8.953, 16.591], [9.553, 1.888, 17.179], [8.449, 7.225, 21.818], [10.202, 0.857, 22.102], [6.7, 2.294, 23.631], [1.451, 8.692, 23.206], [6.7, 0.859, 22.103], [3.203, 7.542, 23.638], [10.2, 9.986, 23.577], [8.452, 1.976, 21.815], [1.291, 7.685, 18.778], [3.25, 6.372, 20.005], [1.453, 3.44, 23.208], [1.451, 4.696, 21.627], [4.877, 8.166, 16.559], [8.078, 3.306, 12.581], [10.157, 2.556, 14.617], [0.341, 3.054, 17.296], [7.056, 6.415, 13.276], [2.443, 5.02, 16.017], [0.164, 6.218, 13.283], [4.07, 4.195, 12.792], [5.45, 10.21, 15.405], [1.767, 0.974, 15.173], [4.689, 1.894, 13.932], [8.325, 7.431, 12.599], [3.54, 3.779, 15.453], [9.233, 5.422, 15.472], [2.292, 0.722, 16.782], [0.242, 7.734, 15.346], [5.998, 1.606, 12.787], [5.232, 2.891, 18.791], [7.046, 1.243, 17.128]]}, "structure_after_r2SCAN": {"cell_angstrom": [10.5, 10.5, 29.0], "elements": "O O Si O O O O O O Si Si O Si Si Si O O O Si O O O Si O O O Si Si O O Si O O O Si O Si O O Si O O O O O Si O Si O Si Si O O Si Si Si O O O O O Si O O O O Si Si O O O O Hf Hf O Hf O O Hf O Hf O O Hf Hf O Hf O Hf O O O O O O Hf O O O O O Hf O Hf O O Hf Hf O O Hf O O O O O O O O O Hf O O O O Hf O O Hf Hf Hf O O Hf O Hf Hf O O O O O Hf O O Al O Al Al Al O O Sr O O O O Sr Al O Al O O", "tags": "1000010001111101010001000001111010010001110111011001110010010001001010101112121211112221212222111111221111212121222121221211221211112222222211221111111111111111111", "positions_angstrom": [[5.012, 4.387, 10.261], [2.27, 1.735, 8.552], [4.449, 5.534, 6.355], [8.019, 7.15, 5.362], [8.524, 3.012, 6.587], [9.981, 6.233, 10.788], [5.318, 6.712, 5.614], [0.569, 9.319, 8.802], [6.514, 10.289, 7.852], [3.214, 0.861, 9.588], [2.233, 8.426, 11.597], [5.865, 8.836, 9.975], [1.18, 1.806, 14.089], [1.039, 0.671, 11.345], [6.81, 8.898, 8.67], [8.493, 5.052, 13.072], [5.598, 1.404, 5.989], [8.336, 9.027, 9.276], [6.651, 0.181, 6.254], [6.735, 7.722, 7.56], [9.37, 0.597, 8.006], [0.601, 0.918, 12.864], [8.494, 4.187, 7.699], [1.124, 5.967, 8.478], [9.398, 8.479, 7.053], [2.342, 7.92, 7.331], [1.857, 1.486, 6.965], [10.281, 3.174, 10.163], [4.771, 0.766, 10.066], [1.997, 8.216, 13.182], [9.483, 6.294, 12.334], [7.057, 4.287, 8.4], [2.242, 2.848, 13.48], [2.818, 5.676, 6.261], [5.484, 4.293, 8.744], [8.385, 7.746, 16.94], [4.62, 2.615, 6.487], [8.17, 0.663, 5.818], [8.886, 5.684, 7.283], [5.064, 9.875, 10.95], [1.122, 9.55, 11.19], [6.032, 5.925, 12.133], [1.88, 10.378, 6.733], [3.752, 9.016, 11.448], [1.034, 4.25, 10.378], [0.958, 5.875, 10.106], [4.791, 5.529, 7.95], [1.334, 7.158, 14.199], [5.865, 10.484, 12.231], [1.972, 9.331, 7.966], [1.638, 6.504, 7.011], [0.177, 1.58, 10.299], [8.219, 2.994, 19.118], [5.383, 4.516, 11.819], [9.27, 1.555, 6.683], [6.573, 7.714, 5.94], [1.97, 7.002, 10.777], [0.367, 1.914, 6.406], [4.869, 4.063, 5.755], [2.472, 6.23, 14.772], [4.868, 2.918, 8.089], [9.285, 6.987, 6.401], [3.149, 9.836, 8.958], [9.215, 3.327, 11.325], [9.59, 3.572, 8.727], [6.321, 9.27, 5.468], [3.745, 3.186, 14.009], [9.541, 9.507, 8.309], [2.556, 1.155, 11.036], [3.066, 2.214, 6.168], [6.452, 3.247, 12.048], [0.346, 6.641, 6.01], [4.975, 5.048, 19.394], [8.766, 4.87, 19.567], [10.627, 1.12, 19.958], [3.372, 0.938, 22.138], [6.852, 0.666, 19.822], [8.622, 10.03, 21.659], [4.998, 1.019, 19.035], [6.871, 7.625, 23.672], [8.698, 1.682, 15.452], [4.213, 0.675, 17.187], [5.665, 4.976, 17.384], [6.987, 3.446, 17.461], [10.372, 6.186, 22.149], [3.368, 4.812, 23.623], [8.625, 3.521, 23.245], [6.859, 6.47, 15.01], [5.123, 8.773, 23.243], [2.906, 6.005, 17.526], [1.623, 7.302, 21.857], [5.12, 2.057, 21.852], [5.122, 7.304, 21.854], [3.37, 10.062, 23.606], [8.192, 5.197, 17.659], [8.662, 0.979, 18.905], [7.766, 1.786, 13.513], [3.369, 9.497, 19.163], [8.828, 10.189, 15.517], [1.421, 9.936, 17.329], [10.37, 7.624, 23.672], [3.372, 6.185, 22.149], [3.297, 1.339, 20.054], [1.658, 5.732, 19.242], [7.747, 3.456, 15.626], [3.026, 4.092, 19.47], [6.871, 6.188, 22.146], [1.772, 2.618, 19.798], [10.376, 2.372, 23.666], [10.296, 6.12, 20.042], [8.622, 8.776, 23.244], [1.881, 2.107, 17.809], [8.627, 4.78, 21.666], [1.626, 2.056, 21.847], [1.617, 10.028, 21.659], [6.907, 5.472, 20.042], [6.874, 10.068, 23.615], [5.457, 7.032, 18.771], [5.127, 10.029, 21.66], [10.377, 4.814, 23.623], [1.313, 9.616, 19.321], [3.372, 2.368, 23.672], [9.657, 9.716, 18.538], [0.359, 3.922, 18.959], [5.118, 4.778, 21.666], [5.121, 3.521, 23.247], [0.939, 4.502, 16.421], [6.872, 4.815, 23.617], [3.763, 7.818, 18.182], [6.582, 6.819, 16.97], [9.868, 8.999, 16.635], [9.719, 1.944, 17.23], [8.62, 7.305, 21.855], [10.374, 0.937, 22.139], [6.872, 2.374, 23.668], [1.622, 8.772, 23.243], [6.872, 0.939, 22.14], [3.374, 7.622, 23.675], [10.371, 10.066, 23.614], [8.623, 2.056, 21.852], [1.448, 7.737, 18.812], [3.413, 6.431, 20.035], [1.625, 3.52, 23.245], [1.622, 4.776, 21.664], [5.052, 8.232, 16.632], [8.173, 3.323, 12.634], [10.341, 2.53, 14.677], [0.507, 3.106, 17.326], [7.146, 6.418, 13.328], [2.581, 5.074, 16.039], [0.263, 6.232, 13.325], [4.195, 4.224, 12.835], [5.672, 10.273, 15.545], [1.965, 0.944, 15.186], [4.824, 1.927, 13.968], [8.417, 7.443, 12.669], [3.649, 3.804, 15.483], [9.367, 5.505, 15.531], [2.469, 0.762, 16.821], [0.396, 7.772, 15.383], [6.11, 1.617, 12.813], [5.41, 2.933, 18.846], [7.221, 1.287, 17.177]]}, "run_times": ["melt and quench of 2 cells with the learned potential PET-MAD, 64 runs (163 atoms): 3,071 to 5,896 s each on 4 vCPUs (AMD EPYC, Intel Xeon).", "r²SCAN relaxation, 128 runs (163 atoms): 116 to 960 s each on 16 vCPUs (AMD EPYC, Intel Xeon).", "HSE06 single point, 4 runs (163 atoms): 497 to 855 s each on 16 vCPUs (AMD EPYC, Intel Xeon)."]}